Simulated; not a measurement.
{"formula": "BaNbO3", "space_group": "Pm-3m", "property": "shifts of the vibrations at Γ with pressure", "method": {"name": "harmonic modes at Γ, from force constants by perturbation theory in r²SCAN, in cells with 2% less and more volume, with the shape and atoms relaxed", "program": "The DFT code, with our own scripts for the modes and their slopes", "known_error": "In our only test on a metal, Sb, the slope was nearly twice the measured one, while in 14 insulators without moments, half of 62 measured slopes, all under 10 cm⁻¹ per GPa, were met within 0.4."}, "notes": ["A Grüneisen parameter is −d ln ν/d ln V, and a slope is that times the frequency over the bulk modulus, both at zero pressure and 0 K.", "In our tests, two codes' Grüneisen parameters differed by up to 0.15 for lines above 170 cm⁻¹, and mostly by up to 0.4 for those from 90 to 150, and none under 90 was compared. For a line near 90 cm⁻¹ that pressure softens fast, they were −5.9 and −4.4.", "The k-points can move a metal's low modes far: in our tests a denser mesh raised one by half in one metal, and made a large imaginary one real in another."], "caution": "Some of these results are doubtful; see the notes after them.", "structure": {"cell": {"a": 4.1}, "sites": [["Ba", "1a", 0, 0, 0], ["Nb", "1b", 0.5, 0.5, 0.5], ["O", "3c", 0, 0.5, 0.5]], "relaxed_in": "r²SCAN", "starting_structure": "a calculated one from the Materials Project"}, "values": {"highest_mode_slope_cm-1_per_GPa": 7.4, "highest_mode_gruneisen_parameter": 2.6, "least_gruneisen_parameter_of_modes_from_50_cm-1": 0.61, "modes": [{"frequency_cm-1": 136, "symmetry": "T1u", "allowed_in": "infrared", "gruneisen_parameter": 2.5, "slope_cm-1_per_GPa": 1.8, "kinetic_energy_and_motion": "Ba 51%, Nb 32%, O 17%"}, {"frequency_cm-1": 337, "symmetry": "T2u", "allowed_in": "neither Raman nor infrared", "gruneisen_parameter": 0.61, "slope_cm-1_per_GPa": 1.1, "kinetic_energy_and_motion": "O 100%"}, {"frequency_cm-1": 364, "symmetry": "T1u", "allowed_in": "infrared", "gruneisen_parameter": 1.45, "slope_cm-1_per_GPa": 2.9, "kinetic_energy_and_motion": "O 67%, Nb 33%"}, {"frequency_cm-1": 522, "symmetry": "T1u", "allowed_in": "infrared", "gruneisen_parameter": 2.6, "slope_cm-1_per_GPa": 7.4, "kinetic_energy_and_motion": "O 98%; stretches Nb–O"}], "bulk_modulus_GPa": 184}, "ground_state": {"method": "r²SCAN", "program": "dft", "energy_above_hull_meV_per_atom": 0, "magnetic_order": "none"}, "notes_on_the_results": {"notes": ["If it's really a metal, free electrons largely hide the infrared lines.", "A separate calculation of its harmonic spectrum, by frozen waves, found no imaginary mode at its own wavevectors."]}, "run_times": {"this_property": ["r²SCAN relaxation in a fixed cell, 3 runs (5 atoms, 1,372 k-points, 1 step): 4 s each on 4 vCPUs (AMD EPYC), summing to 12 s.", "r²SCAN DFPT Γ-point phonons with their ground state, 3 runs (5 atoms, 1,372 k-points): 41 to 93 s each on 16 vCPUs, summing to 3.7 min.", "Together these used 60 vCPU-minutes."]}}